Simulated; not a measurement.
{"formula": "GeTe", "space_group": "R3m", "property": "point defect", "of": {"defect": "Y on Ge's site"}, "method": {"name": "r²SCAN+rVV10 supercell at one k-point, searched from several starting structures in PBEsol, corrected for its size, and set against HSE06's band edges, with the energies of the states that are stable or nearly so from a larger supercell of 100 atoms", "program": "VASP 6.6.1, with our DFT code for the band edges and the permittivity, and pydefect 0.10.1 for the correction", "known_error": "Twenty donors' levels were 0.15 eV from measured ones on average, but the seven deeper than 0.1 eV were 0.4 off and the worst 1.4; formation energies were 0.5 eV off for Schottky and Frenkel pairs, nearly all in halides, and a like calculation of neutral oxygen vacancies was 0.8 eV off; those tests had no larger supercell. This method failed a later check on impurities in Ge, which was that check's only host with a gap under 1 eV. It missed 7 of 21 measured levels, and we allowed at most a fifth. With each missed one put at a band edge, it was off by 24% of the gap on average, and a guess of mid-gap by 23%. That leaves out 9 more, which it hadn't settled or hadn't been run for."}, "notes": ["Charges from +1 to −1 were calculated, in a supercell of 50 atoms whose images lie 10.8 Å apart. There, at one mean-value k-point, away from Γ, VASP relaxed twelve defect structures with PBEsol, and then, with r²SCAN+rVV10, the best at each charge that the defect held. A relaxation stops, often at its first step in the second functional, once it is predicted to gain under 4 meV more in the first or 8 meV in the second, and that gain is counted. One that runs out of steps may have up to 50 meV left. The size correction (after Kumagai and Oba) uses a static permittivity of 39 to 104 by axis.", "Only the nearest neighbours are listed, so longer bonds may be left out.", "The remaining notes are on the crystal's structure and ground state.", "A real form can lie above another if it is made at high pressure or temperature. DFT can also misrank two forms, as r²SCAN puts rutile above anatase, and hcp Co above bcc.", "Without spin–orbit coupling, a narrow gap in r²SCAN+rVV10 of a compound of Sb, Te, Hg or Tl can be too wide as well as too narrow."], "caution": "Some of these results are doubtful; see the notes after them.", "values": {"host_band_gap_eV": 0.73, "stable_charges": [1, 0], "further_charges_may_be_stable": true, "transition_levels": [{"charges": "+1/0", "above_valence_band_eV": 0.72, "below_conduction_band_eV": 0.0, "kind": "shallow donor"}], "formation_energy_with_fermi_level_at_valence_band_top_eV": {"+1": 0.7, "0": 1.42}, "formation_energy_with_fermi_level_in_mid_gap_eV": 1.06, "growth_for_these_energies": {"favours_the_defect": "most", "chemical_potentials_from_elements_at_0_K_eV": {"Y": -4.08, "Ge": 0.0}, "in_equilibrium_with": ["elemental Ge", "solid Y₂Te₃ from the Materials Project"]}}, "structure": {"cell": {"a": 4.172, "c": 10.81}, "sites": [["Ge", "3a", 0, 0, 0], ["Te", "3a", 0, 0, 0.4677]], "relaxed_in": "r²SCAN+rVV10", "starting_structure": "a calculated one from the Materials Project"}, "ground_state": {"method": "r²SCAN+rVV10", "program": "our DFT code", "energy_above_hull_meV_per_atom": 24, "magnetic_order": "none"}, "notes_on_the_results": {"notes": ["Aligned by the mean electrostatic potential, HSE06's valence-band top lies 0.09 eV below r²SCAN+rVV10's, and its conduction-band bottom 0.12 eV above r²SCAN+rVV10's, whose gap is 0.52 eV with the supercell's settings. These values leave out spin–orbit coupling, which narrows the ground state's gap by 0.08 eV. Unless it is said below, a deep level stays put while those edges move, so its depth changes by that edge's shift.", "With r²SCAN+rVV10, VASP also relaxed the states that are stable or nearly so in a larger supercell, of 100 atoms whose images lie 14.0 Å apart, and corrected them likewise. That changed their energies by −0.20 eV at +1. The results include those changes, while the structures and any other state's energy are the first cell's. Counting from the valence-band top, the first cell alone gave (+1/0) shallow, under 0.01 eV from the conduction-band bottom by a hydrogen-like model. A still larger cell might move the formation energy by up to as much again, either way.", "The level (+1/0) is shallow: no deeper state of its electron was found by a search that began in PBEsol, and a hydrogen-like model with a calculated band mass of 0.19 free-electron masses binds it by under 0.01 eV.", "At a charge of +1, it has 6 Te at 3.04 to 3.08 Å, where Ge had 6 Te at 2.81 to 3.23 Å, and lies 0.4 Å off the site.", "At a charge of −1 the extra electrons spread widely from each of the search's usual starting structures that settled in PBEsol, whose conduction band lies too low. So four distorted starting structures were relaxed again at a k-point where that band lies 0.08 eV higher. None gave a settled structure with those electrons localised in the gap. A DX centre isn't ruled out.", "With the Fermi level at the valence-band top, the formation energy is 2.83 eV at a charge of −1. By these runs that charge is never stable, and in a larger cell the defect may not keep it.", "The functionals r²SCAN+rVV10 and HSE06 agree that this defect can turn positive (a donor level), and that it is stable at a charge of +1 and 0. A level counts here however deep it is, and needn't dope the crystal. Further charges may be stable in each. The one level that can be compared is (+1/0): r²SCAN+rVV10 and HSE06 make it shallow by the same hydrogen-like model, and differ by 1% of the gap. These results aren't independent: the hybrid starts from r²SCAN+rVV10's structures and spins and tries no other charge, and r²SCAN+rVV10 takes HSE06's band edges. The defect wasn't calculated in DD-RSH-CAM.", "Across a series of dopants on Ge's site in this crystal, r²SCAN+rVV10 and HSE06 agree on the trend of the levels that both give as values. Among 13 dopants, 33 pairs of those levels have the same charges and lie at least 5% of the gap apart in some functional, and both put 33 of these pairs in the same order. That leaves out any level that one of them doesn't settle, on which they may agree less. On whether a dopant can turn positive, negative, both or neither anywhere in the gap, they agree for 17 of the 21 whose stable charges both give. DD-RSH-CAM has too few of those levels to be compared.", "The remaining notes are on the crystal's structure and ground state.", "The crystal lies 24 meV per atom above another structure of this formula, one from Alexandria in space group R-3m, whose strongest bonds, judged by their lengths, form layers."]}, "run_times": {"this_property": ["Our DFT code, r²SCAN single point, 2 runs (2 atoms): 4 s (9×9×9 k-mesh) and 7 s (196 k-points) on 4 vCPUs (Intel Xeon).", "Our DFT code, r²SCAN single point with band energies, 4 runs (2 atoms): from 4 s (432 k-points, bands at 45 k-points) to 12 s (432 k-points, bands at 249 k-points) on 4 vCPUs, summing to 24 s.", "Our DFT code, HSE06 single point with band energies (2 atoms, 7×7×7 k-mesh, bands at 8 k-points): 24 s on 16 vCPUs (AMD EPYC).", "Our DFT code, r²SCAN DFPT Γ-point phonons, permittivity and Born charges with their ground state (2 atoms, 9×9×9 k-mesh, 18×18×18 k-mesh for the density and further k-points of its own for the field's response): 2.0 min on 4 vCPUs (AMD EPYC).", "pydefect, finite-size charge corrections, 13 runs: 1 to 5 s each on 4 vCPUs (AMD EPYC), summing to 34 s.", "Its runs, timed or not, include those on the perfect crystal, and any on an element, but not those behind its hull of competing phases."]}}